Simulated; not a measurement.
{"formula": "C10H8O6Zn", "space_group": "C2/c", "property": "effective masses", "method": {"name": "r²SCAN+rVV10 without spin–orbit coupling or phonons, as the bare bands' conductivity masses, averaged over each edge's carriers at 300 K", "program": "The DFT code and BoltzTraP2 26.3.1"}, "notes": ["A carrier's mass is the harmonic mean over directions.", "The distance to the next band is the least at one k-point, among the states within 0.1 eV of the edge.", "Coordinates of k are in the reciprocal axes of the conventional cell.", "The remaining notes are on the crystal's structure and ground state.", "The gap in r²SCAN+rVV10 is typically 20 to 30% too narrow, by our tests."], "caution": "Some of these results are doubtful; see the notes after them.", "values": {"electron_mass_mₑ": 4.6, "electron_masses_by_direction_mₑ": {"along a": 2.1, "along b": 8.2, "normal to the ab plane": 18}, "electron_density_of_states_mass_mₑ": 10, "effective_density_of_conduction_states_at_300_K_per_cm3": 8.4e+20, "conduction_bottom_at": "zone-boundary point k = (0.5, 0.5, −0.5)", "distance_to_the_next_conduction_band_eV": 0.0, "hole_mass_mₑ": 11, "hole_masses_by_direction_mₑ": {"at 20° from [101]": 6.7, "along b": 14, "at 23° from [10−1]": 17}, "hole_density_of_states_mass_mₑ": 11, "effective_density_of_valence_states_at_300_K_per_cm3": 9.7e+20, "valence_top_at": "near k = (0.5, 0, −0.3)", "distance_to_the_next_valence_band_eV": 0.0}, "structure": {"cell": {"a": 16.44, "b": 8.464, "c": 7.261, "beta": 97.66}, "sites": [["Zn", "4e", 0, 0.0859, 0.25], ["H", "8f", 0.0524, 0.3965, 0.018], ["H", "8f", 0.1393, 0.5078, 0.122], ["H", "8f", 0.1533, 0.3256, 0.0046], ["H", "8f", 0.24, 0.0989, 0.7852], ["C", "8f", 0.0965, 0.128, 0.5945], ["C", "8f", 0.1145, 0.3898, 0.0905], ["C", "8f", 0.1741, 0.1936, 0.5405], ["C", "8f", 0.178, 0.2791, 0.3752], ["C", "8f", 0.2461, 0.1662, 0.6613], ["O", "8f", 0.0278, 0.1641, 0.5037], ["O", "8f", 0.1024, 0.0375, 0.7337], ["O", "8f", 0.1077, 0.3055, 0.2583]], "relaxed_in": "r²SCAN+rVV10", "starting_structure": "a measured one from the Crystallography Open Database"}, "ground_state": {"method": "r²SCAN+rVV10", "program": "dft", "energy_above_hull_meV_per_atom": 234, "magnetic_order": "none"}, "notes_on_the_results": {"on_the_method": {"known_error": "We have no test on bands as narrow as its electrons' and holes', whose masses depend strongly on the functional, and whose real carriers often hop as small polarons."}}, "run_times": {"this_property": ["r²SCAN+rVV10 single point with band energies, 7 runs (50 atoms, 24 k-points): from 8 s (bands at 2 k-points) to 1.7 min (bands at 320 k-points) on 16 vCPUs, summing to 5.1 min.", "BoltzTraP2, band interpolation and Boltzmann transport (50 atoms, 4 bands, 598 irreducible k-points): 14 s on 4 vCPUs (AMD EPYC).", "Together these used 82 vCPU-minutes."]}}